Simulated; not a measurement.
{"formula": "Na3LiF4", "space_group": "Cmmm", "property": "refractive index and optical absorption", "method": {"name": "r²SCAN by independent particles, moved to HSE06's gap, without excitons, local fields, phonons or spin–orbit coupling", "program": "dft", "known_error": "In our tests on 54 crystals with direct gaps over 1.2 eV, it missed the refractive index measured below the gap by 3% on average, while Abbe numbers were about a quarter too high, and absorption near the edge was often only half the measured."}, "notes": ["The onsets rest on HSE06's gap, which is too narrow in such halides, and leave out excitons, which lower a real edge and so take back part of that error. In our tests on five, that gap lay from 1.5 eV under the measured edge of absorption to 0.3 above it.", "The remaining notes are on the crystal's structure and ground state.", "The gap of a halide in r²SCAN is typically 25 to 35% too narrow, by our tests."], "caution": "The crystal's structure or ground state is in some doubt; see the notes after the results.", "values": {"refractive_index_at_long_wavelengths": 1.34, "electronic_permittivity": 1.79, "refractive_index_at_589_nm": 1.34, "birefringence_at_long_wavelengths": 0.0, "birefringence_at_589_nm": 0.0, "abbe_number": 110, "onset_of_direct_absorption_at_1_per_μm_eV": 9.01, "onset_above_band_gap_eV": 0.0, "onset_of_direct_absorption_at_10_per_μm_eV": 9.33, "direct_absorption_at_589_nm_per_μm": 0, "efficiency_of_an_ideal_solar_cell_0.5_μm_thick_by_direct_absorption_percent": 0.0}, "structure": {"cell": {"a": 6.331, "b": 8.919, "c": 3.159}, "sites": [["Na", "2a", 0, 0, 0], ["Na", "4f", 0.25, 0.25, 0.5], ["Li", "2b", 0.5, 0, 0], ["F", "4h", 0.2654, 0, 0.5], ["F", "4i", 0, 0.2603, 0]], "relaxed_in": "r²SCAN", "starting_structure": "a calculated one from the Alexandria database"}, "ground_state": {"method": "r²SCAN", "program": "dft", "energy_above_hull_meV_per_atom": 38, "magnetic_order": "none"}, "notes_on_the_results": {"notes": ["Every transition is moved up by 1.35 eV, which makes the least direct gap 9.01 eV, as in HSE06. That is also its band gap.", "The transition across r²SCAN's least direct gap, at Γ, is allowed: its Kane energy 2|p|²/m is 6.87 eV, as a mean over polarisations (7.0 along a, 6.9 along b and 6.7 along c). That is summed over the 3 transitions within about 0.03 eV of the lowest.", "The polarisations' onsets lie close together: their spread, from where one reaches 1 per μm to where all do, is 0.01 eV.", "Up to 16 eV, the mean ε₂, smoothed by 0.1 eV, has peaks of 1.3 at 13.1 eV and 1.3 at 13.7 eV.", "The remaining notes are on the crystal's structure and ground state.", "Learned potentials relaxed some other structures of this formula and put them higher, and DFT didn't calculate them, so one may still be lower."]}, "run_times": {"this_property": ["HSE06 single point with band energies (8 atoms, 54 k-points, bands at 4 k-points): 7 s on 16 vCPUs (Intel Xeon).", "r²SCAN single point with independent-particle optics (8 atoms, 225 k-points, 55 bands, k·p interpolation between the k-points): 29 s on 4 vCPUs (Intel Xeon).", "r²SCAN single point with independent-particle optics (8 atoms, 225 k-points, 1 k-point for the optics, 18 empty bands): 9 s on 4 vCPUs (Intel Xeon).", "Together these used 4.4 vCPU-minutes."]}}